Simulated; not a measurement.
{"formula": "ZnGeN2", "space_group": "I-42d", "property": "spin–orbit splittings at the band edges", "method": {"name": "r²SCAN with spin–orbit coupling", "program": "dft", "known_error": "In our tests on 11 semiconductors with no atom heavier than tellurium, r²SCAN's split-off energies were typically 5% under the measured ones (in Carrier and Wei, arXiv:cond-mat/0403409), while its gaps are usually too narrow, and its spin splittings have had only one test against measurement (Sakano et al., arXiv:1205.3005)."}, "notes": ["The bands, and so the gap, were made self-consistent with spin–orbit coupling, with no atom moved.", "The remaining notes are on the crystal's structure and ground state.", "The gap in r²SCAN is typically 20 to 30% too narrow, by our tests."], "structure": {"cell": {"a": 4.552, "c": 8.742}, "sites": [["Zn", "4a", 0, 0, 0], ["Ge", "4b", 0, 0, 0.5], ["N", "8d", 0.2823, 0.25, 0.125]], "relaxed_in": "r²SCAN", "starting_structure": "a calculated one from the Alexandria database"}, "values": {"r²SCAN_gap_without_the_coupling_eV": 2.04, "r²SCAN_gap_with_the_coupling_eV": 2.04, "valence_top_at": "Γ", "conduction_bottom_at": "Γ", "valence_spin_splitting_meV": 0, "valence_spin_splitting_coefficient_α_eV_Å": "under 0.05", "conduction_spin_splitting_meV": 0, "conduction_spin_splitting_coefficient_α_eV_Å": "under 0.05"}, "measured": ["Measured on ZnGeN2 (Pna21): band gap 3.2 eV (powder, diffuse reflectance at room temperature).", "Measured on ZnGeN2 (Pna21): band gap 3.4 eV (photoluminescence).", "Measured on ZnGeN2 (Pna21): band gap 3.2 eV."], "ground_state": {"method": "r²SCAN", "program": "dft", "energy_above_hull_meV_per_atom": 6, "magnetic_order": "none"}, "notes_on_the_results": {"notes": ["Without the coupling, the valence edge at Γ has three levels within 172 meV. With it, the second pair of levels there lies 170 meV lower than the first, and the third 175 meV lower. The closest fit to one threefold level has a split-off energy of 8.8 meV. That doesn't count as a value, since unrelated levels can fit so small an energy by chance.", "Without the coupling, the conduction edge isn't a threefold level that lies clear of the other bands, so it gets no split-off energy.", "Spins at the valence edge: the band's two branches lie within 1 meV of each other. Near Γ they have no splitting that is linear in k, or one with a coefficient under 0.05 eV Å.", "Spins at the conduction edge: the band's two branches lie within 1 meV of each other. Near Γ they have no splitting that is linear in k, or one with a coefficient under 0.05 eV Å.", "The remaining notes are on the crystal's structure and ground state.", "The crystal lies 6 meV per atom above another structure of this formula, a measured one (COD 1528213) in space group Pna2_1."]}, "run_times": {"this_property": ["r²SCAN+SOC single point with band energies (8 atoms, 5×5×5 k-mesh, with a search for the band edges over many further k-points): 9 s on 16 vCPUs (AMD EPYC)."]}}